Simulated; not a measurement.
{"formula": "Sr2LaSi4", "space_group": "Immm", "property": "plasma frequency and Fermi velocity", "method": {"name": "r²SCAN", "program": "The DFT code and BoltzTraP2 26.3.1", "known_error": "In our tests on 28 metals, its plasma frequencies missed the measured ones by 13% in the median and were mostly too high, most of all in the magnets Fe and FeSn, at 1.7 and 2.6 times the measured."}, "notes": ["BoltzTraP2 interpolated the bands from 554 irreducible k-points. The sums over the Fermi surface are at 300 K, without spin–orbit coupling. The plasma frequency is Drude's, unscreened. All electrons are taken to have one mean free path λ, which isn't calculated. Correlations that make electrons heavier are left out."], "structure": {"cell": {"a": 3.993, "b": 4.659, "c": 18.635}, "sites": [["Sr", "4i", 0, 0, 0.1828], ["La", "2b", 0, 0.5, 0.5], ["Si", "4i", 0, 0, 0.3646], ["Si", "4j", 0.5, 0, 0.4364]], "relaxed_in": "r²SCAN", "starting_structure": "a calculated one from the Alexandria database"}, "values": {"plasma_frequency_eV": 3.16, "rms_fermi_velocity_1e5_m_per_s": 4.44, "resistivity_times_mean_free_path_1e-16_ohm_m2": 23.4, "lowest_plasma_frequency_eV": 2.32, "highest_plasma_frequency_eV": 4.11, "resistivity_times_mean_free_path_along_best_axis_1e-16_ohm_m2": 15.1, "resistivity_times_mean_free_path_along_worst_axis_1e-16_ohm_m2": 41.4}, "ground_state": {"method": "r²SCAN", "program": "dft", "energy_above_hull_meV_per_atom": 21, "magnetic_order": "none"}, "notes_on_the_results": {"notes": ["The plasma frequency is 4.11 eV along a, 2.77 along b and 2.32 along c, with a root mean square of 3.16. On their own k-mesh, these sums have 0.48 states per eV and atom at the Fermi level.", "The resistivity times λ is 15.1 × 10⁻¹⁶ Ω m² along a, 26.5 along b and 41.4 along c, with a harmonic mean of 23.4."]}, "run_times": {"this_property": ["r²SCAN single point with band energies (7 atoms, 320 k-points, bands at 93 k-points): 19 s on 4 vCPUs (AMD EPYC).", "r²SCAN single point with band energies, 4 runs (7 atoms, 320 k-points): from 9 s to 12 s (both of those: bands at 320 k-points) on 16 vCPUs (AMD EPYC), summing to 41 s.", "BoltzTraP2, band interpolation and Boltzmann transport, 3 runs (7 atoms, 4 bands): from 3 s (93 irreducible k-points) to 3 s (554 irreducible k-points) on 4 vCPUs (AMD EPYC), summing to 9 s.", "Together these used 13 vCPU-minutes."]}}